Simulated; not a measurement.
{"formula": "BaW6O18", "space_group": "C2/m", "property": "electric field gradients and quadrupole couplings", "method": {"name": "r²SCAN+U (U = 3 eV on W)", "program": "dft", "known_error": "In our tests on 74 crystals, none a known magnet or with a U, 83 quadrupole couplings lay typically 10% from the measured ones, but small ones can be far off, and in four salts with nearly degenerate d orbitals Fe's Mössbauer splittings were mostly 1.6 to 3 times too large."}, "notes": ["The gradients are for atoms at rest. Vzz is the tensor's principal value of largest size. A coupling is the size of eQVzz/h, for the isotope's tabulated quadrupole moment Q (Stone, IAEA, INDC(NDS)-0833, 2021). A site's number counts its element's sites in the structure's order.", "Spin–orbit coupling is left out, which can move the gradients at and beside W. In our tests it moved some heavy elements' by next to nothing, and Bi's in Bi₂Se₃ by over half.", "We haven't compared a gradient at W1, W2 and W3 with measurement, so the known error doesn't cover it."], "caution": "Some of these results are doubtful; see the notes after them.", "structure": {"cell": {"a": 20.036, "b": 7.624, "c": 8.838, "beta": 90.05}, "sites": [["Ba", "4i", 0.1262, 0, 0.0864], ["W", "8j", 0.0322, 0.253, 0.7947], ["W", "8j", 0.1245, 0.2516, 0.4344], ["W", "8j", 0.2188, 0.2503, 0.7931], ["O", "4e", 0.25, 0.25, 0], ["O", "4g", 0, 0.2598, 0], ["O", "4i", 0.0337, 0, 0.8169], ["O", "4i", 0.129, 0, 0.4218], ["O", "4i", 0.2135, 0, 0.8028], ["O", "4i", 0.2764, 0, 0.2033], ["O", "4i", 0.3798, 0, 0.5648], ["O", "4i", 0.4687, 0, 0.2148], ["O", "8j", 0.0576, 0.2405, 0.2767], ["O", "8j", 0.0607, 0.2379, 0.5913], ["O", "8j", 0.1253, 0.2561, 0.8549], ["O", "8j", 0.1894, 0.253, 0.5904], ["O", "8j", 0.1916, 0.2583, 0.2769]], "relaxed_in": "r²SCAN+U (U = 3 eV on W)", "starting_structure": "a calculated one from the Alexandria database"}, "values": {"sites": {"Ba": {"Vzz_1e21_V_per_m2": 7.59, "asymmetry": 0.81, "isotope": "137Ba", "quadrupole_coupling_size_MHz": 43.3, "highest_NQR_line_MHz": 23.9}, "W1": {"Vzz_1e21_V_per_m2": 9.46, "asymmetry": 0.98}, "W2": {"Vzz_1e21_V_per_m2": 11.5, "asymmetry": 0.95}, "W3": {"Vzz_1e21_V_per_m2": 10.5, "asymmetry": 1.0}, "O1": {"Vzz_1e21_V_per_m2": -3.58, "asymmetry": 0.86, "Vzz_axis": "at 89° to its shortest bond (to W)", "isotope": "17O", "quadrupole_coupling_size_MHz": 2.21, "highest_NQR_line_MHz": 0.599}, "O2": {"Vzz_1e21_V_per_m2": 3.23, "asymmetry": 0.95, "Vzz_axis": "towards a neighbouring W", "isotope": "17O", "quadrupole_coupling_size_MHz": 2.0, "highest_NQR_line_MHz": 0.533}, "O3": {"Vzz_1e21_V_per_m2": 3.44, "asymmetry": 0.4, "Vzz_axis": "along b (towards a neighbouring W)", "isotope": "17O", "quadrupole_coupling_size_MHz": 2.13, "highest_NQR_line_MHz": 0.621}, "O4": {"Vzz_1e21_V_per_m2": 3.24, "asymmetry": 0.25, "Vzz_axis": "along b (towards a neighbouring W)", "isotope": "17O", "quadrupole_coupling_size_MHz": 2.01, "highest_NQR_line_MHz": 0.595}, "O5": {"Vzz_1e21_V_per_m2": 3.19, "asymmetry": 0.54, "Vzz_axis": "along b (towards a neighbouring W)", "isotope": "17O", "quadrupole_coupling_size_MHz": 1.97, "highest_NQR_line_MHz": 0.563}, "O6": {"Vzz_1e21_V_per_m2": 3.13, "asymmetry": 0.54, "Vzz_axis": "along b (towards a neighbouring W)", "isotope": "17O", "quadrupole_coupling_size_MHz": 1.93, "highest_NQR_line_MHz": 0.552}, "O7": {"Vzz_1e21_V_per_m2": 2.73, "asymmetry": 0.34, "Vzz_axis": "along b (towards a neighbouring W)", "isotope": "17O", "quadrupole_coupling_size_MHz": 1.69, "highest_NQR_line_MHz": 0.495}, "O8": {"Vzz_1e21_V_per_m2": 2.93, "asymmetry": 0.16, "Vzz_axis": "along b (towards a neighbouring W)", "isotope": "17O", "quadrupole_coupling_size_MHz": 1.81, "highest_NQR_line_MHz": 0.541}, "O9": {"Vzz_1e21_V_per_m2": 3.45, "asymmetry": 0.38, "Vzz_axis": "towards a neighbouring W", "isotope": "17O", "quadrupole_coupling_size_MHz": 2.14, "highest_NQR_line_MHz": 0.624}, "O10": {"Vzz_1e21_V_per_m2": 2.9, "asymmetry": 0.18, "Vzz_axis": "at 12° to its shortest bond (to W)", "isotope": "17O", "quadrupole_coupling_size_MHz": 1.8, "highest_NQR_line_MHz": 0.535}, "O11": {"Vzz_1e21_V_per_m2": 3.29, "asymmetry": 0.91, "Vzz_axis": "along a", "isotope": "17O", "quadrupole_coupling_size_MHz": 2.03, "highest_NQR_line_MHz": 0.546}, "O12": {"Vzz_1e21_V_per_m2": 2.86, "asymmetry": 0.16, "Vzz_axis": "at 12° to its shortest bond (to W)", "isotope": "17O", "quadrupole_coupling_size_MHz": 1.77, "highest_NQR_line_MHz": 0.528}, "O13": {"Vzz_1e21_V_per_m2": 3.33, "asymmetry": 0.46, "Vzz_axis": "at 13° to its shortest bond (to W)", "isotope": "17O", "quadrupole_coupling_size_MHz": 2.06, "highest_NQR_line_MHz": 0.594}}}, "ground_state": {"method": "r²SCAN+U", "program": "dft", "energy_above_hull_meV_per_atom": 1, "magnetic_order": "none"}, "notes_on_the_results": {"notes": ["By Löwdin's projections, O1's p orbital along the axis of Vzz holds 1.70 electrons, and the two across it 1.63 each on average; O3's p orbital along the axis of Vzz holds 1.60 electrons, and the two across it 1.68 each on average; O9's p orbital along the axis of Vzz holds 1.59 electrons, and the two across it 1.67 each on average. These counts move charge from anions to cations, so they compare only between sites with like neighbours, and to about 0.03 electron. In our tests an imbalance of under 0.2 electron followed the gradient poorly.", "At Ba, W1, W2 and W3, a coarser mesh of k-points may change the gradient by up to a quarter, or by 0.04 × 10²¹ V/m² where it is small.", "Where the asymmetry is near 1, Vzz's sign and axis say little.", "The remaining notes are on the crystal's structure and ground state.", "Learned potentials relaxed some other structures of this formula and put them higher, and DFT didn't calculate them, so one may still be lower.", "The ground state's Fermi level lies about 0.9 eV above a gap of about 1.5 eV, with 4 electrons between them for every 50 atoms.", "The crystal comes out as a metal with its U, which suits insulators: a U favours moments, and an order of charges or orbitals that would open a gap can be missed."]}, "run_times": {"this_property": ["r²SCAN+U single point with electric field gradients, 2 runs (50 atoms): 62 s (72 k-points) and 1.9 min (162 k-points) on 16 vCPUs (Intel Xeon).", "r²SCAN+U single point (50 atoms, 144 k-points): 2.6 min on 16 vCPUs (Intel Xeon).", "Together these used 90 vCPU-minutes."]}}